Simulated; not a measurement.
{"material": "amorphous Ti₀.₇Ca₀.₃O₁.₇ on 4H-SiC", "family": "amorphous insulators on GaN and silicon carbide", "design": {"channel": "4H-SiC", "host": "Ti", "guest": "Ca", "share": 0.3, "nitrogen": 0}, "what": "one cell of amorphous Ti₀.₇Ca₀.₃O₁.₇", "formula": "Ca12Ti28O68", "method": "Quenched from the melt with the learned potential PET-MAD, which also gave the vibrations, and relaxed with its cell in r²SCAN (our DFT code). The gap with vibrations is from one snapshot, so its difference from the gap at rest is noisy. A gap is at Γ. It passes over one filled level for every 20 anions, and up to as many empty ones that are spread over fewer than ten atoms. The number of empty levels that are passed over is 0 in r²SCAN, 0 in HSE06, and in dielectric-dependent PBE0 0 at rest and 1 in the snapshot. So those four gaps may not all end on the same level. With no empty level passed over in each, and the same filled ones, the gaps would be 3.27, 4.47, 5.04 and 4.35 eV. Our DFT code is version 0.2.0, and VASP is version 6.6.1, in our patched build r10. PET-MAD gives forces in two ways, as the gradient of its energy and by a quicker direct prediction, which needn't agree with it. This cell was quenched with the gradient, and the glasses in the method's own check against measurements with the direct forces. The optical permittivity is from r²SCAN in VASP.", "check_against_measurements": {"summary": "Barriers for holes were compared with 18 photoemission values from three groups, mostly of simple oxides on GaN. A change of insulator within one group's values was 0.63 eV off, against 1.03 eV for predicting no change, but among the metal oxides alone it was hardly better than predicting no change. Barriers for electrons failed the same check (1.6 eV off, no better than no change), and oxynitrides, the interface's own dipole and the other properties are unchecked.", "properties": {"barrier for holes": {"bar": "missed, with an error in a change of 0.63 eV, where 0.5 was allowed and predicting no change gives 1.03", "least_change_taken_as_resolved": "0.65 eV"}}, "failed": {"barrier for electrons": "an error in a change of 1.63 eV, against a bar of 0.50 and 1.60 for predicting no change"}}, "known_limit": "Against 12 measured cases on GaN and SiC, ten of this method's conduction edges were within about 0.8 eV, as often high as low. MgO's was about 3 eV too low, and that of an oxide of Al and Ti 1.5 eV too high. So a change in the barrier for electrons between insulators was no better than predicting none.", "caveats": ["By our own rule, a cell is partly crystallised if its cations' strongest Bragg peak is over half a perfect crystal's. Glassy ones have 0.15 to 0.4 of it, and some lie between.", "The hybrid's gaps of these glasses can miss those of real films by about 2 eV either way. Silica's is 9.9 eV against a measured 8.9 (Afanas'ev and Stesmans, 2000), and MgO's barriers on GaN are 2.3 eV for holes and 0.1 for electrons, against a measured 1.2 and 2.8 (Supardan and colleagues, 2019)."], "quench_ps": 14.1, "partly_crystallised": false, "density_g_cm3": 3.354, "optical_permittivity_zz": 4.347, "gap_ev": {"r2scan": 3.269, "hse06": 4.468, "dielectric_dependent_pbe0": 5.045, "dielectric_dependent_pbe0_with_vibrations": 4.577}, "cations": {"Ca": {"anions_around": 6.0, "median_bond_angstrom": 2.373}, "Ti": {"anions_around": 5.393, "median_bond_angstrom": 1.931}}, "largest_force_left_ev_angstrom": 0.209, "structure_from_learned_potential": {"lattice_angstrom": [[11.294, 0.0, 0.0], [0.0, 11.294, 0.0], [0.0, 0.0, 11.294]], "sites_fractional": [["Ca", 0.6466, 0.1843, 0.7855], ["O", 0.7991, 0.5815, 0.363], ["O", 0.7015, 0.4224, 0.2129], ["Ca", 0.011, 0.0366, 0.2839], ["Ti", 0.2584, 0.4617, 0.3989], ["O", 0.4286, 0.1001, 0.4913], ["O", 0.0541, 0.2979, 0.8423], ["Ti", 0.3491, 0.6521, 0.9525], ["O", 0.9952, 0.0718, 0.4902], ["O", 0.041, 0.7922, 0.8868], ["O", 0.0066, 0.1193, 0.9691], ["O", 0.2736, 0.2952, 0.8598], ["O", 0.3923, 0.0015, 0.7182], ["O", 0.824, 0.6936, 0.0424], ["Ti", 0.9984, 0.9185, 0.5162], ["Ca", 0.4729, 0.3937, 0.8739], ["Ti", 0.4216, 0.7074, 0.4756], ["O", 0.2248, 0.0736, 0.8711], ["Ca", 0.8051, 0.9221, 0.7651], ["Ti", 0.9697, 0.7889, 0.0228], ["O", 0.4727, 0.1577, 0.8947], ["Ca", 0.4841, 0.8916, 0.207], ["Ti", 0.7844, 0.4868, 0.8333], ["Ti", 0.3527, 0.1514, 0.7775], ["O", 0.1502, 0.4929, 0.7448], ["O", 0.2605, 0.2022, 0.0849], ["O", 0.0885, 0.223, 0.2275], ["Ti", 0.1681, 0.572, 0.128], ["O", 0.9498, 0.8568, 0.653], ["O", 0.4947, 0.8434, 0.5529], ["O", 0.4158, 0.1902, 0.2501], ["O", 0.8208, 0.0551, 0.2014], ["Ti", 0.1653, 0.1971, 0.947], ["Ti", 0.6667, 0.683, 0.3497], ["O", 0.22, 0.0441, 0.3187], ["Ti", 0.7682, 0.3825, 0.3611], ["O", 0.7962, 0.3324, 0.808], ["O", 0.8698, 0.1259, 0.7386], ["O", 0.2522, 0.2856, 0.4069], ["Ti", 0.8246, 0.5704, 0.5397], ["Ca", 0.0163, 0.6686, 0.7217], ["O", 0.9132, 0.3341, 0.3321], ["Ca", 0.8965, 0.2272, 0.5523], ["Ti", 0.4241, 0.1747, 0.0747], ["Ti", 0.7289, 0.9826, 0.3411], ["Ti", 0.8815, 0.0259, 0.0476], ["O", 0.6432, 0.7416, 0.8215], ["Ti", 0.1631, 0.3318, 0.6833], ["O", 0.6853, 0.6726, 0.535], ["O", 0.6452, 0.0434, 0.475], ["Ti", 0.2971, 0.5773, 0.6738], ["Ti", 0.5177, 0.9894, 0.5967], ["Ca", 0.2074, 0.8886, 0.7744], ["O", 0.8084, 0.5998, 0.7078], ["Ti", 0.5431, 0.1603, 0.3762], ["O", 0.3548, 0.8218, 0.3697], ["O", 0.6521, 0.84, 0.3196], ["O", 0.5936, 0.837, 0.0434], ["O", 0.935, 0.5176, 0.1793], ["O", 0.1139, 0.411, 0.0628], ["O", 0.5221, 0.3099, 0.0613], ["O", 0.2892, 0.6135, 0.4859], ["O", 0.3211, 0.6198, 0.1221], ["O", 0.2944, 0.4125, 0.5882], ["O", 0.8611, 0.9123, 0.4032], ["O", 0.3465, 0.7996, 0.9084], ["O", 0.4697, 0.2524, 0.6898], ["O", 0.9477, 0.5241, 0.8783], ["O", 0.6987, 0.2374, 0.3588], ["O", 0.4639, 0.6329, 0.6298], ["Ti", 0.6482, 0.7058, 0.9936], ["O", 0.6593, 0.644, 0.1836], ["O", 0.4382, 0.0202, 0.0707], ["Ti", 0.091, 0.4639, 0.9001], ["Ti", 0.9932, 0.3527, 0.1788], ["O", 0.5006, 0.3078, 0.4496], ["O", 0.9994, 0.9269, 0.1116], ["O", 0.8385, 0.9035, 0.96], ["O", 0.5162, 0.6328, 0.3692], ["O", 0.2177, 0.7065, 0.6924], ["O", 0.7875, 0.411, 0.5265], ["O", 0.0844, 0.848, 0.3754], ["O", 0.0718, 0.6993, 0.1336], ["O", 0.2514, 0.1933, 0.6461], ["O", 0.1778, 0.9258, 0.5635], ["O", 0.5968, 0.0592, 0.2539], ["Ca", 0.5045, 0.4965, 0.1707], ["Ti", 0.9002, 0.2078, 0.8683], ["O", 0.9713, 0.619, 0.5262], ["O", 0.7738, 0.1362, 0.9557], ["O", 0.1816, 0.5909, 0.9539], ["O", 0.3659, 0.5501, 0.8205], ["Ti", 0.2271, 0.9117, 0.4157], ["O", 0.1428, 0.5146, 0.2906], ["Ti", 0.6185, 0.6403, 0.694], ["Ca", 0.0024, 0.6585, 0.3303], ["Ti", 0.7885, 0.5437, 0.129], ["Ca", 0.7055, 0.2286, 0.1357], ["O", 0.0473, 0.3351, 0.5904], ["O", 0.723, 0.5031, 0.9821], ["O", 0.8916, 0.3017, 0.0774], ["O", 0.3702, 0.4556, 0.3041], ["Ca", 0.496, 0.937, 0.8946], ["O", 0.6243, 0.9995, 0.7208], ["O", 0.6213, 0.497, 0.7657], ["Ti", 0.2459, 0.1958, 0.2727], ["Ti", 0.3839, 0.265, 0.5464], ["O", 0.5103, 0.6095, 0.9916]]}, "structure_after_r2scan": {"lattice_angstrom": [[11.271, -0.2, -0.087], [-0.2, 12.062, 0.494], [-0.087, 0.494, 10.618]], "sites_fractional": [["Ca", 0.6676, 0.1692, 0.7604], ["O", 0.8163, 0.6183, 0.3274], ["O", 0.7011, 0.4224, 0.2274], ["Ca", 0.0287, 0.0327, 0.2816], ["Ti", 0.2266, 0.4409, 0.4249], ["O", 0.4616, 0.1377, 0.5076], ["O", 0.0729, 0.2934, 0.8374], ["Ti", 0.3347, 0.6448, 0.9627], ["O", 0.0087, 0.0752, 0.4956], ["O", 0.0419, 0.7864, 0.905], ["O", 0.0145, 0.1158, 0.9677], ["O", 0.2905, 0.2756, 0.8552], ["O", 0.3998, 0.0076, 0.7279], ["O", 0.8194, 0.6909, 0.0479], ["Ti", 0.9999, 0.9307, 0.5406], ["Ca", 0.4574, 0.3937, 0.8545], ["Ti", 0.3751, 0.6499, 0.4246], ["O", 0.2401, 0.0671, 0.8812], ["Ca", 0.7653, 0.8754, 0.7607], ["Ti", 0.9645, 0.792, 0.0417], ["O", 0.49, 0.1392, 0.9113], ["Ca", 0.4698, 0.8946, 0.2861], ["Ti", 0.7678, 0.4803, 0.8307], ["Ti", 0.3711, 0.1494, 0.7837], ["O", 0.1669, 0.4769, 0.7425], ["O", 0.2667, 0.1805, 0.0987], ["O", 0.0948, 0.222, 0.2537], ["Ti", 0.1326, 0.5604, 0.1226], ["O", 0.9407, 0.8542, 0.6793], ["O", 0.4028, 0.9015, 0.5007], ["O", 0.421, 0.1908, 0.267], ["O", 0.836, 0.0452, 0.2002], ["Ti", 0.1769, 0.1799, 0.9528], ["Ti", 0.6658, 0.702, 0.3197], ["O", 0.2356, 0.04, 0.3446], ["Ti", 0.7453, 0.3518, 0.3805], ["O", 0.7646, 0.3292, 0.8481], ["O", 0.8761, 0.1888, 0.7183], ["O", 0.292, 0.2994, 0.3959], ["Ti", 0.8248, 0.5787, 0.5157], ["Ca", 0.0003, 0.674, 0.7411], ["O", 0.8974, 0.328, 0.3265], ["Ca", 0.9483, 0.2391, 0.5225], ["Ti", 0.4659, 0.1636, 0.0992], ["Ti", 0.7433, 0.981, 0.3309], ["Ti", 0.8849, 0.0181, 0.0353], ["O", 0.6326, 0.7177, 0.7972], ["Ti", 0.2008, 0.329, 0.6844], ["O", 0.6752, 0.6629, 0.5022], ["O", 0.5939, 0.0135, 0.4011], ["Ti", 0.2792, 0.5944, 0.6781], ["Ti", 0.4939, 0.9997, 0.5865], ["Ca", 0.196, 0.8826, 0.8051], ["O", 0.7895, 0.5987, 0.6926], ["Ti", 0.5693, 0.1708, 0.36], ["O", 0.2767, 0.77, 0.3723], ["O", 0.6867, 0.849, 0.2743], ["O", 0.6026, 0.8232, 0.0118], ["O", 0.9417, 0.4958, 0.1463], ["O", 0.1227, 0.4015, 0.0648], ["O", 0.503, 0.3232, 0.0513], ["O", 0.2227, 0.5798, 0.5027], ["O", 0.2914, 0.5923, 0.1302], ["O", 0.3356, 0.4067, 0.6069], ["O", 0.8421, 0.9325, 0.4461], ["O", 0.3333, 0.7903, 0.9315], ["O", 0.4942, 0.2591, 0.6981], ["O", 0.939, 0.4958, 0.8495], ["O", 0.7274, 0.1995, 0.4211], ["O", 0.4407, 0.6413, 0.5912], ["Ti", 0.6343, 0.6902, 0.9922], ["O", 0.6391, 0.6262, 0.1786], ["O", 0.4437, 0.0119, 0.12], ["Ti", 0.0837, 0.4488, 0.8941], ["Ti", 0.996, 0.3397, 0.1824], ["O", 0.5499, 0.325, 0.4224], ["O", 0.0043, 0.9212, 0.117], ["O", 0.8424, 0.901, 0.9538], ["O", 0.5031, 0.7113, 0.3352], ["O", 0.2033, 0.7113, 0.7036], ["O", 0.7959, 0.4259, 0.5172], ["O", 0.0724, 0.8683, 0.4028], ["O", 0.0589, 0.6897, 0.153], ["O", 0.2794, 0.2037, 0.6367], ["O", 0.1718, 0.9307, 0.5974], ["O", 0.6167, 0.1613, 0.1918], ["Ca", 0.4905, 0.4757, 0.1867], ["Ti", 0.9054, 0.224, 0.8719], ["O", 0.9698, 0.6266, 0.5353], ["O", 0.7858, 0.1248, 0.9438], ["O", 0.1507, 0.5866, 0.9426], ["O", 0.3639, 0.5604, 0.8256], ["Ti", 0.2375, 0.906, 0.4523], ["O", 0.1301, 0.4835, 0.2951], ["Ti", 0.6055, 0.628, 0.6708], ["Ca", 0.0833, 0.684, 0.3694], ["Ti", 0.802, 0.5589, 0.1562], ["Ca", 0.7089, 0.2997, 0.0661], ["O", 0.1119, 0.3547, 0.5432], ["O", 0.7247, 0.509, 0.9862], ["O", 0.9123, 0.2889, 0.0593], ["O", 0.3751, 0.5125, 0.3621], ["Ca", 0.4644, 0.9396, 0.9388], ["O", 0.6309, 0.9958, 0.6803], ["O", 0.6059, 0.4908, 0.7484], ["Ti", 0.254, 0.1873, 0.2839], ["Ti", 0.4243, 0.2896, 0.5385], ["O", 0.4921, 0.607, 0.0056]]}, "run_times": ["r²SCAN and HSE06 on the channel's crystal in our DFT code (8 atoms): 8 s on 16 vCPUs (Intel Xeon).", "melt and quench of the insulator on the channel with PET-MAD, 10 runs (280 atoms): 1,020 to 1,749 s each on 16 vCPUs (AMD EPYC, Intel Xeon).", "r²SCAN relaxation of the stack in our DFT code, 10 runs (376 atoms): 242 to 512 s each on 16 vCPUs (Intel Xeon).", "melt, quench and vibrations of the glass with PET-MAD, on its energy's gradient, 6 runs (108 atoms): 2,943 to 4,393 s each on 4 vCPUs (AMD EPYC).", "r²SCAN relaxation of the glass in our DFT code, 6 runs (108 atoms): 282 to 635 s each on 16 vCPUs (AMD EPYC, Intel Xeon).", "levels of the glass in our DFT code, once with HSE06 and twice with dielectric-dependent PBE0, 6 runs (108 atoms): 294 to 841 s each on 16 vCPUs (AMD EPYC, Intel Xeon)."]}